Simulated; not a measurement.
{"formula": "CaP4O11", "space_group": "P2_1/c", "property": "effective masses", "method": {"name": "r²SCAN without spin–orbit coupling or phonons, as the bare bands' conductivity masses, averaged over each edge's carriers at 300 K", "program": "The DFT code and BoltzTraP2 26.3.1", "known_error": "We have no test on bands as narrow as its holes', whose masses depend strongly on the functional, and whose real carriers often hop as small polarons, while in our tests the electrons' masses of 12 semiconductors were 8% off HSE06's."}, "notes": ["A carrier's mass is the harmonic mean over directions.", "The distance to the next band is the least at one k-point, among the states within 0.1 eV of the edge.", "A density-of-states mass gives the effective density of states at 300 K, and can lie under the conductivity mass where a band isn't parabolic.", "Values are capped at 50 mₑ. A heavier mass is only rough, and the interpolation's noise can make it far too light.", "Coordinates of k are in the reciprocal axes of the conventional cell.", "The remaining notes are on the crystal's structure and ground state.", "The gap in r²SCAN is typically 20 to 30% too narrow, by our tests."], "values": {"electron_mass_mₑ": 0.59, "electron_masses_by_direction_mₑ": {"normal to the bc plane": 0.56, "along b": 0.59, "along c": 0.64}, "electron_density_of_states_mass_mₑ": 0.59, "effective_density_of_conduction_states_at_300_K_per_cm3": 1.1e+19, "conduction_bottom_at": "Γ", "distance_to_the_next_conduction_band_eV": 0.68, "hole_mass_mₑ": "over 50", "hole_masses_by_direction_mₑ": {"along a": 49, "normal to the ab plane": "over 50", "along b": "over 50"}, "hole_density_of_states_mass_mₑ": 24, "effective_density_of_valence_states_at_300_K_per_cm3": 3e+21, "valence_top_at": "zone-boundary point k = (0.5, 0.5, −0.5)", "distance_to_the_next_valence_band_eV": 0.0}, "structure": {"cell": {"a": 8.617, "b": 12.723, "c": 12.157, "beta": 133.01}, "sites": [["Ca", "4e", 0.0057, 0.0282, 0.2358], ["P", "4e", 0.0019, 0.7128, 0.9073], ["P", "4e", 0.3471, 0.1565, 0.604], ["P", "4e", 0.3478, 0.667, 0.2289], ["P", "4e", 0.3581, 0.504, 0.6699], ["O", "4e", 0.0027, 0.6049, 0.864], ["O", "4e", 0.0277, 0.1939, 0.1759], ["O", "4e", 0.1692, 0.2217, 0.575], ["O", "4e", 0.2195, 0.7338, 0.082], ["O", "4e", 0.2244, 0.6093, 0.2505], ["O", "4e", 0.23, 0.5295, 0.7058], ["O", "4e", 0.2706, 0.0127, 0.0166], ["O", "4e", 0.2839, 0.0933, 0.4792], ["O", "4e", 0.4574, 0.0945, 0.7532], ["O", "4e", 0.4979, 0.5987, 0.2276], ["O", "4e", 0.4921, 0.7464, 0.8552]], "relaxed_in": "r²SCAN", "starting_structure": "a calculated one from the Materials Project"}, "ground_state": {"method": "r²SCAN", "program": "dft", "energy_above_hull_meV_per_atom": 0, "magnetic_order": "none"}, "notes_on_the_results": {"notes": ["Holes, whose edge lies at the zone-boundary point k = (0.5, 0.5, −0.5): 49.1 mₑ along a, 100 normal to the ab plane and 120 along b, with a harmonic mean of 77. Their density-of-states mass, with all bands and valleys, is 24.3 mₑ. Two bands meet at the edge."]}, "run_times": {"this_property": ["r²SCAN single point with band energies, 7 runs (64 atoms, 12 k-points): from 13 s (bands at 1 k-point) to 2.5 min (bands at 320 k-points) on 16 vCPUs (AMD EPYC), summing to 9.7 min.", "BoltzTraP2, band interpolation and Boltzmann transport (64 atoms, 16 bands, 321 irreducible k-points): 14 s on 4 vCPUs (AMD EPYC).", "Together these used 2.6 vCPU-hours."]}}